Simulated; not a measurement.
{"formula": "MgZn3Se4", "space_group": "P-43m", "property": "a dopant's or impurity's charge states, levels and formation energy", "of": {"defect": "Fe on Mg's site"}, "series": ["Guests on Mg's site in MgZn3Se4 (P-43m)", "Fe on Mg's site in different crystals"], "results": {"r²SCAN": {"method": {"name": "r²SCAN supercell at one k-point, searched from several starting structures in PBEsol, corrected for its size, and set against HSE06's band edges, with the energies of the states that are stable or nearly so from a larger supercell of 96 atoms", "program": "VASP 6.6.1 for the supercells and the alignment of the band edges, and our DFT code for the host's permittivities, gap in HSE06 and competing phases, with our own scripts for the search, the relaxations and the size correction", "known_error": "As it's run here, against 45 measured levels of 3d metals on a site (19 in Si or Ge), this method was 0.21 eV off on average, or 17% of the gap (101% at worst), and mostly too high, where guessing mid-gap is 24% off. Any that it didn't find in the gap (8) count as at its edge. That missed our pass mark, since it often mistook the change from one guest to another. As it's run here, 30 levels of 3d metals were 0.19 eV from measured ones on average, or 22% of their mean depth, and mostly too high. Any that it didn't find in the gap (1) count as at its edge. The tests of the method as it's run here weren't blind: the calculation, and our rules for which values count, were refined after results on those cases had been seen, though nothing was fitted to them. With earlier builds and no larger supercell, a blind test passed our mark on 28 levels of Ti to Cu, nearly all in tetrahedral semiconductors, whose depths were 0.18 eV from measured ones on average (21% of the mean depth), though both in gaps of over 3.5 eV were 0.8 eV too high. Formation energies were checked only for 8 interstitial 3d metals in Si, and were 0.43 eV (16%) from measured ones on average, and mostly too low.", "formation_energies": "They are VASP's, all lowered by 0.05 eV, which is our DFT code's difference from it on single points at a charge of 0, each with its own elements. That is because VASP's PAW files here are lighter."}, "values": {"host_band_gap_in_HSE06_eV": 2.64, "stable_charges": [1, 0, -1], "transition_levels": [{"charges": "+1/0", "above_valence_band_eV": 0.99, "below_conduction_band_eV": 1.65}, {"charges": "0/-1", "above_valence_band_eV": 2.59, "below_conduction_band_eV": 0.05}], "formation_energy_with_fermi_level_at_valence_band_top_eV": {"+1": -0.74, "0": 0.25, "-1": 2.84}, "formation_energy_with_fermi_level_in_mid_gap_eV": 0.25, "growth_for_these_energies": {"favours_the_defect": "most", "chemical_potentials_from_elements_at_0_K_eV": {"Fe": -0.28, "Mg": -2.39}, "in_equilibrium_with": ["the phases into which the crystal would decompose, in its place", "solid FeSe from the Materials Project", "solid MgSe from the Materials Project"]}, "unpaired_electrons": {"+1": 5, "0": 4, "-1": 3}, "capture_of_a_carrier": {"charge_before": 1, "captures": "electron", "zero_phonon_line_eV": 1.65, "relaxation_energy_eV": 0.23, "mean_phonon_energy_meV": 24, "huang_rhys_factor": 9.7, "classical_barrier_to_nonradiative_capture_eV": 2.19, "emission_peak_if_radiative_eV": 1.42, "emission_width_at_300_K_eV": 0.27}}, "bader_charges": {"method": "Bader's partition of r²SCAN's density in our DFT code, on VASP's structures and spins, in units of e. They are usually much smaller than formal charges.", "by_the_cell's_charge": {"+1": {"guest": 1.14, "atom_that_it_replaces": 1.64, "nearest_neighbours": [{"element": "Se", "count": 4, "mean_charge": -0.82, "in_the_perfect_crystal": -1.04}]}, "0": {"guest": 0.98, "atom_that_it_replaces": 1.64, "nearest_neighbours": [{"element": "Se", "count": 4, "mean_charge": -0.88, "in_the_perfect_crystal": -1.04}]}, "−1": {"guest": 0.63, "atom_that_it_replaces": 1.64, "nearest_neighbours": [{"element": "Se", "count": 4, "mean_charge": -0.87, "in_the_perfect_crystal": -1.04}]}}}, "second_code": {"method": "Our DFT code repeated the stable states in r²SCAN as single points on VASP's structures and spins, with its own PAW files and its own energies of the elements. It then searched each for a lower electronic state, with the spin free and the atoms held. The structures, the band edges, any change in a larger supercell and any hydrogen-like estimate are taken from the first calculation, so those aren't checked.", "levels_above_valence_band": {"(+1/0)": {"VASP_eV": 0.99, "dft_eV": 0.98, "difference_as_percent_of_the_gap": -0.2}, "(0/−1)": {"VASP_eV": 2.59, "dft_eV": 2.61, "difference_as_percent_of_the_gap": 0.9}}, "formation_energy_from_the_elements_in_mid_gap": {"VASP_eV": 2.41, "dft_eV": 2.36, "difference_as_percent": -2.2}, "search_by_charge": {"+1": "It found no state more than 0.05 eV lower.", "0": "It found no state more than 0.05 eV lower.", "−1": "It found no state more than 0.05 eV lower."}}}, "HSE06": {"method": {"name": "HSE06 supercell at one k-point, with the atoms relaxed from where r²SCAN left them after a search in PBEsol, and corrected for its size, with r²SCAN's changes of energy in a larger supercell of 96 atoms", "program": "Our DFT code, after the semilocal runs in VASP 6.6.1, with our own scripts for the search, the relaxations and the size correction", "known_error": "As it's run here, against 45 measured levels of 3d metals on a site (19 in Si or Ge), this method was 0.18 eV off on average, or 16% of the gap (101% at worst), where guessing mid-gap is 24% off. Any that it didn't find in the gap (7) count as at its edge. That missed our pass mark, since it often mistook the change from one guest to another. As it's run here, 30 levels of 3d metals were 0.18 eV from measured ones on average, or 21% of their mean depth. Any that it didn't find in the gap (5) count as at its edge. The tests of the method as it's run here weren't blind: the calculation, and our rules for which values count, were refined after results on those cases had been seen, though nothing was fitted to them."}, "values": {"host_band_gap_eV": 2.64, "stable_charges": [1, 0], "transition_levels": [{"charges": "+1/0", "above_valence_band_eV": 0.51, "below_conduction_band_eV": 2.13}], "capture_of_a_carrier": {"charge_before": 1, "captures": "electron", "zero_phonon_line_eV": 2.13, "relaxation_energy_eV": 0.29, "mean_phonon_energy_meV": 25, "huang_rhys_factor": 11.6, "classical_barrier_to_nonradiative_capture_eV": 2.9, "emission_peak_if_radiative_eV": 1.83, "emission_width_at_300_K_eV": 0.3}}}, "DD-RSH-CAM": {"method": {"name": "DD-RSH-CAM supercell at one k-point, with the atoms relaxed from where r²SCAN left them after a search in PBEsol, and corrected for its size, with r²SCAN's changes of energy in a larger supercell of 96 atoms", "program": "Our DFT code, after the semilocal runs in VASP 6.6.1, with our own scripts for the search, the relaxations and the size correction", "known_error": "As it's run here, against 42 measured levels of 3d metals on a site (19 in Si or Ge), this method was 0.23 eV off on average, or 19% of the gap (89% at worst), where guessing mid-gap is 24% off. Any that it didn't find in the gap (7) count as at its edge. That missed our pass mark, since it often mistook the change from one guest to another. It gave no value for 3 more. As it's run here, 27 levels of 3d metals were 0.44 eV from measured ones on average, or 51% of their mean depth. We count that as a miss. Any that it didn't find in the gap (7) count as at its edge. It gave no value for 3 more, which may be the harder ones. The tests of the method as it's run here weren't blind: the calculation, and our rules for which values count, were refined after results on those cases had been seen, though nothing was fitted to them."}, "values": {"host_band_gap_eV": 3.37, "stable_charges": [1, 0], "transition_levels": [{"charges": "+1/0", "above_valence_band_eV": 0.83, "below_conduction_band_eV": 2.55}]}}}, "formation_energy_from_the_elements_in_mid_gap": {"about": "The guest comes from its element at 0 K, and any atom that it replaces returns to its own, so no compound limits their chemical potentials. The Fermi level is in the middle of HSE06's gap, and each method has its own lowest charge there. The elements have r²SCAN's structures and magnetic orders in each method, but for weak moments and moves worth under 0.05 eV, and any change that r²SCAN found in a larger supercell is added in each. Unless it's noted otherwise, the r²SCAN and rev-vdW-DF2 values are VASP's, shifted by our DFT code's difference from it on single points in r²SCAN. The HSE06 value comes from the same code and supercells as its levels, with no dispersion forces. The rev-vdW-DF2 value comes from single points in VASP on r²SCAN's structures and spins, at each charge within 0.5 eV of the lowest in r²SCAN. HSE06's and rev-vdW-DF2's formation energies haven't been checked against measurements. HSE06's value rests on elemental Fe, and a hybrid is poorly suited to a magnetic metal.", "r²SCAN": {"program": "VASP, shifted towards our DFT code", "charge": 0, "energy_eV": 2.36}, "HSE06": {"program": "our DFT code", "charge": 0, "energy_eV": 1.38, "by_charge_with_fermi_level_at_valence_band_top_eV": {"+1": 0.86, "0": 1.38}}, "rev-vdW-DF2": {"program": "VASP, shifted towards our DFT code", "charge": 0, "energy_eV": 2.67}, "agreement": {"on_the_sign": "they agree", "spread_eV": 1.29, "spread_as_percent_of_the_mean_size": 60}}, "explaining_quantities": {"about": "These are for the first supercell, and the charges that came out stable, except those whose energy is only an estimate. Each functional relaxes from the last one's structure, and stops once it's predicted to gain under 8 meV more (16 in r²SCAN, after its first step), so distances may be a few hundredths of an Å off its own minimum, or still the last one's. One k-point can split bonds that should be equal, by as much as 6% for a soft centre in a narrow gap, and so a splitting of that size doesn't show a real distortion. A guest's move off its site may be false too. Orbitals are Kohn–Sham ones at the supercell's one k-point, which misses the band edges, and count from that functional's own valence-band top with no correction for the cell's charge, so they aren't transition levels. The nearest atoms needn't all be bonded.", "host_band_edges_on_r²SCAN's_structure_with_the_mean_potentials_aligned": {"r²SCAN": {"valence_band_top_eV": 0.0, "conduction_band_bottom_eV": 2.12}, "HSE06": {"valence_band_top_eV": -0.35, "conduction_band_bottom_eV": 2.29}}, "host_static_permittivity_in_r²SCAN_principal_values": [8.8, 8.8, 8.8], "r²SCAN": {"moments_and_shares": "within VASP's atomic spheres", "nearest_atoms_of_the_replaced_atom_Å": {"Se": [2.54, 2.54, 2.54, 2.54]}, "by_charge": {"+1": {"nearest_atoms_Å": {"Se": [2.43, 2.43, 2.44, 2.44]}, "guest_off_its_site_Å": 0.0, "largest_move_of_a_host_atom_Å": 0.11, "the_cell's_moment_μB": 5, "moment_on_the_guest_μB": 3.75, "highest_filled_orbital": {"eV": -0.41, "percent_on_the_guest": 5}, "lowest_empty_orbital": {"eV": 0.86, "percent_on_the_guest": 88}}, "0": {"nearest_atoms_Å": {"Se": [2.48, 2.48, 2.48, 2.48]}, "guest_off_its_site_Å": 0.0, "largest_move_of_a_host_atom_Å": 0.07, "the_cell's_moment_μB": 4, "moment_on_the_guest_μB": 3.45, "highest_filled_orbital": {"eV": 0.98, "percent_on_the_guest": 90}, "lowest_empty_orbital": {"eV": 1.86, "percent_on_the_guest": 91}}, "-1": {"nearest_atoms_Å": {"Se": [2.44, 2.45, 2.45, 2.45]}, "guest_off_its_site_Å": 0.0, "largest_move_of_a_host_atom_Å": 0.1, "the_cell's_moment_μB": 3, "moment_on_the_guest_μB": 2.75, "highest_filled_orbital": {"eV": 2.5, "percent_on_the_guest": 90}, "lowest_empty_orbital": {"eV": 3.6, "percent_on_the_guest": 10}}}}, "HSE06": {"moments_and_shares": "Hirshfeld's and Voronoi's, in our DFT code", "nearest_atoms_of_the_replaced_atom_Å": {"Se": [2.54, 2.54, 2.54, 2.54]}, "by_charge": {"+1": {"nearest_atoms_Å": {"Se": [2.42, 2.42, 2.42, 2.42]}, "guest_off_its_site_Å": 0.0, "largest_move_of_a_host_atom_Å": 0.13, "the_cell's_moment_μB": 5, "moment_on_the_guest_μB": 3.97, "highest_filled_orbital": {"eV": -0.48, "percent_on_the_guest": 2}, "lowest_empty_orbital": {"eV": 1.82, "percent_on_the_guest": 66}}, "0": {"nearest_atoms_Å": {"Se": [2.48, 2.48, 2.48, 2.49]}, "guest_off_its_site_Å": 0.0, "largest_move_of_a_host_atom_Å": 0.06, "the_cell's_moment_μB": 4, "moment_on_the_guest_μB": 3.63, "highest_filled_orbital": {"eV": -0.14, "percent_on_the_guest": 56}, "lowest_empty_orbital": {"eV": 3.3, "percent_on_the_guest": 79}}}}, "DD-RSH-CAM": {"moments_and_shares": "Hirshfeld's and Voronoi's, in our DFT code", "nearest_atoms_of_the_replaced_atom_Å": {"Se": [2.53, 2.53, 2.53, 2.53]}, "by_charge": {"+1": {"nearest_atoms_Å": {"Se": [2.45, 2.45, 2.45, 2.45]}, "guest_off_its_site_Å": 0.01, "largest_move_of_a_host_atom_Å": 0.08, "the_cell's_moment_μB": 5, "moment_on_the_guest_μB": 4.34, "highest_filled_orbital": {"eV": -0.49, "percent_on_the_guest": 0}, "lowest_empty_orbital": {"eV": 3.05, "percent_on_the_guest": 70}}, "0": {"nearest_atoms_Å": {"Se": [2.53, 2.53, 2.53, 2.53]}, "guest_off_its_site_Å": 0.01, "largest_move_of_a_host_atom_Å": 0.01, "the_cell's_moment_μB": 4, "moment_on_the_guest_μB": 3.8, "highest_filled_orbital": {"eV": -0.36, "percent_on_the_guest": 3}, "lowest_empty_orbital": {"eV": 4.85, "percent_on_the_guest": 11}}}}}, "structure": {"host": {"relaxed_in": "r²SCAN", "relaxed_by": "our DFT code", "cell": {"a": 5.738}, "sites": [["Mg", "1a", 0, 0, 0], ["Zn", "3c", 0, 0.5, 0.5], ["Se", "4e", 0.2562, 0.2562, 0.2562]], "starting_structure": "an ordered model of a disordered alloy, made by putting other elements into a structure from the Materials Project or the Crystallography Open Database and relaxing it with the learned potential PET-OMat"}, "defect_in_r²SCAN": {"supercell_vectors_Å": [[-5.738, -5.738, 5.738], [-5.738, 5.738, 5.738], [-5.738, 0.0, -11.475]], "the_16_nearest_atoms_from_the_guest_by_charge_Å": {"+1": [["Se", 1.4, 1.41, 1.4], ["Se", -1.41, 1.41, -1.4], ["Se", 1.41, -1.4, -1.41], ["Se", -1.41, -1.4, 1.41], ["Zn", 0.05, -2.86, 2.87], ["Zn", -2.86, -2.86, -0.05], ["Zn", 2.86, -2.86, 0.05], ["Zn", -0.05, -2.86, -2.87], ["Zn", 2.88, 2.86, -0.04], ["Zn", -0.03, 2.86, 2.88], ["Zn", 0.03, 2.86, -2.88], ["Zn", -2.88, 2.86, 0.03], ["Zn", -2.87, 0.04, 2.88], ["Zn", 2.89, -0.04, 2.87], ["Zn", -2.88, -0.04, -2.87], ["Zn", 2.88, 0.04, -2.89]], "0": [["Se", -1.42, 1.44, -1.43], ["Se", 1.42, 1.44, 1.42], ["Se", -1.42, -1.44, 1.42], ["Se", 1.42, -1.44, -1.42], ["Zn", 2.85, -0.02, 2.85], ["Zn", -2.85, -0.02, -2.85], ["Zn", -2.85, 2.85, 0.0], ["Zn", 0.02, -2.85, 2.85], ["Zn", -2.85, 0.0, 2.86], ["Zn", 2.86, 2.85, -0.01], ["Zn", 2.85, -2.86, 0.01], ["Zn", -2.85, -2.86, -0.02], ["Zn", -0.01, -2.85, -2.86], ["Zn", 2.86, 0.0, -2.86], ["Zn", -0.01, 2.86, 2.86], ["Zn", 0.01, 2.86, -2.86]], "-1": [["Se", -1.41, 1.41, -1.41], ["Se", 1.41, 1.41, 1.42], ["Se", 1.41, -1.41, -1.41], ["Se", -1.41, -1.42, 1.41], ["Zn", 2.83, 2.83, 0.02], ["Zn", -2.82, 0.02, -2.83], ["Zn", -2.83, 2.82, -0.02], ["Zn", 0.02, 2.82, 2.84], ["Zn", -0.02, 2.83, -2.83], ["Zn", 2.82, 0.01, 2.84], ["Zn", 2.83, -2.84, -0.02], ["Zn", -2.83, -2.85, 0.03], ["Zn", 2.84, -0.04, -2.84], ["Zn", 0.04, -2.84, -2.84], ["Zn", -2.84, -0.05, 2.85], ["Zn", -0.04, -2.84, 2.85]]}}}, "notes": {"on all the methods": ["Charges from +4 to −4 were calculated, in a supercell of 48 atoms whose images lie 9.9 Å apart. There, at one mean-value k-point, away from Γ, VASP relaxed 55 defect structures with PBEsol, and then, with r²SCAN, the best at each charge that the defect held. A relaxation stops, often at its first step in the second functional, once it is predicted to gain under 4 meV more in the first or 8 meV in the second (16 after its first step), and that gain is counted. One that runs out of steps may have up to 50 meV left. The size correction (after Kumagai and Oba) uses a static permittivity of 8.8. Of the structures in PBEsol, 12 began from random distortions, at charges of +1, 0 and −1. Where PBEsol left other forms near the best there, the lowest few were relaxed in r²SCAN too. That stage found no clearly lower state that is counted.", "An electron that might trap itself beside it wasn't sought.", "Only the nearest neighbours are listed, so longer bonds may be left out.", "Every value leaves out spin–orbit coupling, which in r²SCAN narrows the host's gap by 0.12 eV (6%).", "The host was relaxed with its symmetry kept. On a coarser k-mesh that both codes took, VASP's gap with the supercell's PAW files differs from our DFT code's in HSE06 by −0.017 eV (−0.7%), and in DD-RSH-CAM by −0.040 eV (−1.2%).", "DD-RSH-CAM's share of exact exchange comes from the electronic permittivity in r²SCAN, and wasn't made self-consistent. Fitted to the screening in the random-phase approximation on r²SCAN's bands, its inverse range is 1.21 Å⁻¹.", "The search can still miss a lower structure. In 91 settled defects of a random sample, twelve further random starting structures at each charge that they held lowered the least energy at some Fermi level by over 0.1 eV in 11, in r²SCAN's first supercell. The median of those falls was 0.4 eV (17% of the gap), and the largest 1.9 eV. Counting unstable charges too, 27 of 424 states fell by over 0.1 eV. This record's values include no such further random structures.", "To scale any error here, 0.1 eV is 3.8% of this crystal's gap in HSE06. The tests and other runs of ours that the methods' notes cite mostly used earlier builds of the programs."], "on r²SCAN": ["Aligned by the mean electrostatic potential, HSE06's valence-band top lies 0.35 eV below r²SCAN's, and its conduction-band bottom 0.17 eV above r²SCAN's, whose gap is 2.12 eV with the supercell's settings. Unless it is said below, a deep level stays put while those edges move, so its depth changes by that edge's shift.", "With r²SCAN, VASP also relaxed the states that are stable or nearly so in a larger supercell, of 96 atoms whose images lie 14.1 Å apart, and corrected them likewise. That changed their energies by −0.03 eV at +1, +0.01 eV at 0 and −0.04 eV at −1. The results include those changes, while the structures and the relaxation that follows a capture are the first cell's. Any other charge takes the change of the nearest one that was repeated. Counting from the valence-band top, the first cell alone gave (+1/0) at 0.95 eV; (0/−1) at 2.64 eV.", "These energies put the crystal 14 meV per atom above its competing phases of other formulas, which is within the functional's error, so it is taken as level with them, which narrows the chemical potentials' range or fixes them.", "At a charge of +1 the defect can capture an electron from the conduction-band bottom, which frees 1.65 eV. The atoms then move, by 1.5 amu^½ Å in mass-weighted distance, and give 0.23 eV to phonons, so the emission peaks at 1.42 eV. Of that relaxation, 0.10 eV is the correction for the cell's size, mostly for the ions' polarisation beyond it. The motion and its forces are only those within the cell. By the forces that set off that motion, the phonons' mean energy is 24 meV, and so the Huang–Rhys factor is 9.7. That makes the band 0.17 eV wide at half its height in the cold, and 0.27 eV at 300 K. The two states' parabolas cross 2.2 eV up, which is the classical barrier to capture without light. Any error in HSE06's gap passes into these energies. Stiff modes rule the phonons' mean energy, so the Huang–Rhys factor is a lower bound. This isn't the light of a transition within Fe's own d or f shells, which wasn't calculated. In our tests of an earlier version of this method in GaN, emission peaks were 0.15 to 0.9 eV too low, or 4 to 26% of its gap.", "Where Fe has a partly filled d or f shell, its levels are less sure, since r²SCAN misplaces such a shell.", "With the Fermi level at the valence-band top, the formation energy is 1.18 eV at a charge of +3, 7.22 eV at −2, 11.95 eV at −3 and 17.30 eV at −4. By these runs those charges are never stable, and in a larger cell the defect may not keep them.", "With the Fermi level less than 0.74 eV above the valence-band top its energy is below zero, so it would form until it had pushed the Fermi level back.", "The level (0/−1) lies inside r²SCAN's own conduction band, and would leave the gap if it moved with that edge to HSE06's. The level (0/−1) lies so near the conduction-band bottom that the charge −1 may not be stable. HSE06 often makes so wide a gap too narrow, by a few tenths of an eV or, in the widest, by over 2 eV, so levels may lie further from one edge or both than is given, and one just inside the true gap may be missed. The edges' error also passes into the formation energies of charged states, and of those with a shallow or localised carrier.", "The chemical potentials rest on energies at 0 K in r²SCAN, by our DFT code, of the elements, the host and any competing phases, each relaxed within its symmetry and searched for lower magnetic states in small cells. Those phases were picked from lists of known and predicted crystals by earlier calculations and learned potentials' estimates, so one may have been missed. Unmeasured cells that seem to be only the host with a little of the guest weren't counted.", "The formation energy depends only on the difference between the two chemical potentials, and other pairs may give the same."], "on HSE06": ["Our DFT code then relaxed the perfect cell and eight of the defect's structures in HSE06, on the same lattice. The perfect cell's atoms hardly moved. The valence-band top and the gap of 2.64 eV are HSE06's by our DFT code for the crystal's own cell, whose atoms were relaxed likewise, but on a k-mesh and with its symmetry kept. That hardly changed the gap.", "At each structure's end our DFT code searched for a lower electronic state, with the net spin free. The atoms were held in that search, so it can miss a state that is lower only once they have moved. At a charge of +3 it found a state 0.66 eV lower, with a net moment of 3.0 μB, which isn't counted, since a carrier is in a band or a wide orbital there, which gains too much by exchange with itself in so small a cell. At a charge of −4 it found a state 1.07 eV lower, with a net moment of 0.0 μB, which isn't counted, since a carrier is in a band or a wide orbital there, which gains too much by exchange with itself in so small a cell.", "With r²SCAN, VASP also relaxed the states that are stable or nearly so in a larger supercell, of 96 atoms whose images lie 14.1 Å apart, and corrected them likewise. That changed their energies by −0.03 eV at +1, +0.01 eV at 0 and −0.04 eV at −1. HSE06 wasn't run in that cell, and its energies at those charges are given the same changes. Any other charge takes the change of the nearest one that was repeated.", "As the Fermi level rises through the gap, the defect's charge goes from +1 to 0. (+1/0) lies 0.51 eV above the valence-band top and 2.13 eV below the conduction-band bottom. No negative state was found to be stable in the gap (though the crossing (0/−1) lies only 0.25 eV inside the conduction band).", "Counting from the valence-band top, the study from r²SCAN's energies, in the same gap, has (+1/0) at 0.99 eV; (0/−1) at 2.59 eV.", "In HSE06 some of the charge is in a band at a charge of −2 and −3, so those are left out.", "The defect's own relaxation in HSE06 gained 0.23 eV at +3, 0.00 eV at +1, 0.01 eV at 0, 0.01 eV at −1 and 0.02 eV at −4.", "At a charge of +1 the defect can capture an electron from the conduction-band bottom, which frees 2.13 eV. The atoms then move, by 1.9 amu^½ Å in mass-weighted distance, and give 0.29 eV to phonons, so the emission peaks at 1.83 eV. Of that relaxation, 0.11 eV is the correction for the cell's size, mostly for the ions' polarisation beyond it. The motion and its forces are only those within the cell. By the forces that set off that motion, the phonons' mean energy is 25 meV, and so the Huang–Rhys factor is 12. That makes the band 0.20 eV wide at half its height in the cold, and 0.30 eV at 300 K. The two states' parabolas cross 2.9 eV up, which is the classical barrier to capture without light. Any error in HSE06's gap passes into these energies. Stiff modes rule the phonons' mean energy, so the Huang–Rhys factor is a lower bound. This isn't the light of a transition within Fe's own d or f shells, which wasn't calculated. This hybrid's light, as it's calculated here, wasn't checked against measurement.", "Where Fe has a partly filled d or f shell, its levels are less sure, since its starting structures and spins come from semilocal functionals, and a hybrid too can misplace such a shell.", "HSE06 often makes so wide a gap too narrow, by a few tenths of an eV or, in the widest, by over 2 eV, so levels may lie further from one edge or both than is given, and one just inside the true gap may be missed."], "on DD-RSH-CAM": ["Our DFT code then relaxed the perfect cell and eight of the defect's structures in DD-RSH-CAM, on the same lattice. The perfect cell's atoms moved by up to 0.02 Å, which gained 0.03 eV, and the defect's structures were given the same moves beforehand. The valence-band top and the gap of 3.37 eV are DD-RSH-CAM's by our DFT code for the crystal's own cell, whose atoms were relaxed likewise, but on a k-mesh and with its symmetry kept. That widened the gap by 0.01 eV. DD-RSH-CAM's share of exact exchange falls from 100% at short range to 17% at long range, which is the inverse of the crystal's electronic permittivity, and is half way between at 0.4 Å.", "At each structure's end our DFT code searched for a lower electronic state, with the net spin free. The atoms were held in that search, so it can miss a state that is lower only once they have moved. At a charge of −4 the state that counts is that search's, with two unpaired electrons, and lies 4.68 eV below the state with no net spin from which the search began, which is part of its gain on relaxing.", "With r²SCAN, VASP also relaxed the states that are stable or nearly so in a larger supercell, of 96 atoms whose images lie 14.1 Å apart, and corrected them likewise. That changed their energies by −0.03 eV at +1, +0.01 eV at 0 and −0.04 eV at −1. DD-RSH-CAM wasn't run in that cell, and its energies at those charges are given the same changes. Any other charge takes the change of the nearest one that was repeated.", "No negative state was found to be stable in the gap.", "Counting from the valence-band top, the study from r²SCAN's energies, in HSE06's gap of 2.6 eV, has (+1/0) at 0.99 eV; (0/−1) at 2.59 eV. That puts (+1/0) 1.65 eV and (0/−1) 0.05 eV below HSE06's conduction-band bottom.", "At a charge of 0, with four unpaired electrons and 95% of the atoms' spin on one Fe, it has 4 Se at 2.53 Å, where Mg had 4 Se at 2.53 Å. At a charge of +1, with five unpaired electrons and 87% of the atoms' spin on one Fe, it has 4 Se at 2.45 Å, where Mg had 4 Se at 2.53 Å.", "In DD-RSH-CAM some of the charge is in a band at a charge of +3, −2 and −3, so those are left out.", "The defect's own relaxation in DD-RSH-CAM gained 0.01 eV at +1, 0.04 eV at 0, 0.05 eV at −1 and 5.22 eV at −4.", "Of that relaxation, 0.12 eV is the correction for the cell's size, mostly for the ions' polarisation beyond it. The motion and its forces are only those within the cell. By the forces that set off that motion, the phonons' mean energy is 26 meV, and so the Huang–Rhys factor is 12. That makes the band 0.21 eV wide at half its height in the cold, and 0.31 eV at 300 K. The two states' parabolas cross 4.0 eV up, which is the classical barrier to capture without light. Any error in DD-RSH-CAM's gap passes into these energies. Stiff modes rule the phonons' mean energy, so the Huang–Rhys factor is a lower bound. This isn't the light of a transition within Fe's own d or f shells, which wasn't calculated. This hybrid's light, as it's calculated here, wasn't checked against measurement.", "Where Fe has a partly filled d or f shell, its levels are less sure, since its starting structures and spins come from semilocal functionals, and a hybrid too can misplace such a shell."]}, "run_times": ["HSE06 single point, with a search for lower states, in our DFT code, 2 runs (48 atoms): 208 to 840 s each on 8 vCPUs (AMD EPYC).", "HSE06 relaxation, with a search for lower states, in our DFT code, 9 runs (48 atoms): 92 to 2,990 s each on 8 vCPUs (AMD EPYC, Intel Xeon).", "HSE06 band edges of the host in our DFT code, 2 runs (8 atoms): 11 s each on 16 vCPUs (AMD EPYC).", "HSE06 relaxation of the host's own cell in our DFT code (8 atoms): 14 s on 8 vCPUs (AMD EPYC).", "DD-RSH-CAM single point, with a search for lower states, in our DFT code, 2 runs (48 atoms): 664 to 1,998 s each on 8 vCPUs (AMD EPYC, Intel Xeon).", "DD-RSH-CAM relaxation, with a search for lower states, in our DFT code, 10 runs (48 atoms): 188 to 6,918 s each on 8 vCPUs (AMD EPYC, Intel Xeon).", "DD-RSH-CAM band edges of the host in our DFT code, 2 runs (8 atoms): 29 to 48 s each on 16 vCPUs (Intel Xeon).", "DD-RSH-CAM relaxation of the host's own cell in our DFT code (8 atoms): 32 s on 8 vCPUs (Intel Xeon).", "HSE06 single point of a reference in our DFT code, 2 runs (1 to 2 atoms): 15 to 43 s each on 8 vCPUs (AMD EPYC).", "r²SCAN single point, with a search for lower states, in our DFT code, 4 runs (48 atoms): 132 to 259 s each on 8 vCPUs (Intel Xeon).", "r²SCAN single point of a reference in our DFT code, 2 runs (1 to 2 atoms): 3 to 4 s each on 8 vCPUs (AMD EPYC)."]}